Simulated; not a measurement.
{"material": "amorphous SiO₂/largely crystalline HfO₂ with an oxide layer of 75% Dy and 25% Lu", "family": "dipole layers between amorphous silica and largely crystalline hafnia", "design": {"dopant": "Dy", "codopant": "Lu", "share": 25}, "added_cations_1e14_per_cm2": {"Dy": 5.44, "Lu": 1.81}, "method": "Learned potentials made this structure. NEP89 quenched the two films, and PET-MAD relaxed them, and then, with every mass set to 25 u, melted the middle of the stack at 5000 K, held it at 3200 K for 4.5 ps, cooled it to 1400 K in 9 ps and then to 100 K, and relaxed it. r²SCAN in our DFT code at 500 eV (PAW, Γ point, dipole correction) then relaxed it for up to 12 steps, towards 0.12 eV/Å. Atoms tagged 0 stayed where the potentials put them, and those tagged 2 moved as one body. The undoped stacks' and crystalline oxides' values were calculated beforehand in our DFT code, with the same PAW files. A threshold shift is the vacuum step of a blank, which is the same stack with a layer of HfO₂, less this stack's. The learned potential is poor for open 4f shells, so it melted Y in place of Dy, and only the DFT relaxation tells the two apart. There Dy is trivalent, with its 4f electrons held in the core, so their levels are left out of the gap.", "check_against_measurements": "This method missed its check: for six elements, differences between mean shifts were 0.32 V off, where 0.25 was allowed and predicting no change gives 0.44. That supports a large change's direction, and not its size. The other quantities are unchecked. Measured with Dy alone, in other stacks: about −0.25 V from a 1 nm cap, of which an unknown share reached the interface (Van Elshocht et al., Journal of Vacuum Science and Technology B 27, 209, 2009). No measured shift was compared for Lu.", "limits": "There is no silicon channel, gate metal or fixed charge, and the layer was put at the interface by hand. The potentials have no explicit long-range electrostatics. PET-MAD's energies favour large dipoles more than r²SCAN's do, so it probably exaggerates differences between layers. The slab's free faces can set its gap. The melt's height is fixed by an assumed volume for each oxide, which the added thickness mostly repeats.", "note": "This is one small glass. Its step scatters from glass to glass by 0.6 to 1.2 V, depending on the layer, so only the mean of many is a prediction. A state's shares are as our DFT code divides it among the atoms, and another division would give other shares.", "caution": "Some of these results are doubtful; see the notes after them.", "zero_of_the_shifts": "The blank only adds HfO₂ to HfO₂, which should shift nothing, yet its vacuum step lies 0.26 ± 0.05 V from that of the stack with no layer, for an unknown cause. So the zero of these shifts is unsure by about that much, and those from the blank were mostly more negative than the measured ones.", "threshold_shift_of_all_cells_V": {"mean": -0.38, "standard_error": 0.07, "cells": 128, "mean_from_the_stack_with_no_layer": -0.116}, "r2SCAN": {"vacuum_step_hafnia_less_silica_eV": -1.398, "slab_gap_eV": 3.898, "highest_filled_state_shares": {"Si": 0.0, "O": 0.87, "Hf": 0.01, "Lu": 0.08, "Dy": 0.04}, "lowest_empty_state_shares": {"Si": 0.0, "O": 0.39, "Hf": 0.6, "Lu": 0.0, "Dy": 0.0}, "threshold_shift_V": -0.381, "largest_force_left_eV_per_angstrom": 0.067, "dopants": {"Dy": {"effective_coordination_number": 5.24, "oxygen_bond_angstrom": 2.258, "share_of_its_oxygens_on_Si": 0.27, "share_of_its_oxygens_on_Hf": 0.64}, "Lu": {"effective_coordination_number": 5.64, "oxygen_bond_angstrom": 2.208, "share_of_its_oxygens_on_Si": 0.1, "share_of_its_oxygens_on_Hf": 0.7}}, "Si_O_Si_bridges": 45, "oxygens_on_one_Si": 6, "O_O_bonds": 0}, "structure_from_the_learned_potentials": {"cell_angstrom": [10.5, 10.5, 29.0], "elements": "Si O O Si O O O O O O O O O O Si O O O O Si O Si O Si O O O Si O O Si O Si Si O O O O O Si O O Si Si Si Si Si O O O O O O Si Si O O O Si Si Si Si O O O O O O Si Si O O O O O Hf O O Hf Hf O O O Hf Hf O Hf O Hf O O Hf O O O O O O O O O O Hf Hf O Hf O Hf Hf Hf O O Hf O O O O O O O O Hf O O O O O O Hf O O Hf O Hf Hf O Hf O Hf Hf Hf O O O O O Lu Dy O Dy Dy O O Dy O O Lu Dy O Dy O O O O", "tags": "01100000110010110111111101010010011001101110101111100110110000110000011012222112121222122211122222122121112111112111221112112121122211112221212211111111111111111111", "positions_angstrom": [[5.218, 5.362, 7.879], [1.071, 6.097, 11.593], [8.356, 3.876, 9.258], [4.324, 3.213, 5.99], [1.137, 1.319, 5.806], [6.629, 0.207, 6.009], [0.399, 10.289, 7.96], [4.559, 6.758, 7.32], [0.488, 4.506, 9.336], [1.854, 1.213, 12.42], [2.836, 3.386, 5.348], [2.194, 7.564, 6.536], [0.846, 8.103, 9.785], [7.838, 1.337, 8.126], [1.002, 3.007, 9.069], [9.388, 6.306, 9.998], [4.456, 1.588, 6.119], [9.14, 9.392, 9.747], [5.388, 9.031, 13.353], [8.933, 1.659, 12.09], [5.374, 5.459, 9.501], [4.28, 9.92, 9.332], [3.206, 0.303, 10.172], [4.759, 0.046, 13.86], [0.028, 6.51, 5.388], [9.453, 0.114, 12.156], [10.154, 7.907, 7.541], [0.095, 7.083, 10.822], [5.563, 3.87, 5.114], [4.366, 4.037, 7.413], [1.364, 2.65, 11.906], [4.326, 9.26, 6.168], [7.028, 4.199, 5.816], [9.491, 5.022, 9.014], [9.858, 8.042, 11.92], [3.38, 8.829, 8.532], [7.637, 2.713, 6.024], [5.21, 9.232, 10.481], [5.968, 4.386, 11.979], [1.472, 2.885, 6.085], [3.601, 5.494, 11.457], [7.427, 9.009, 11.765], [5.884, 8.577, 11.796], [0.607, 7.782, 6.218], [2.317, 5.466, 12.422], [0.201, 0.11, 6.339], [8.951, 9.285, 11.381], [5.719, 1.135, 14.589], [10.245, 2.655, 12.097], [3.526, 10.242, 14.873], [2.542, 9.217, 12.309], [1.792, 2.91, 7.676], [9.182, 0.542, 6.028], [5.204, 5.514, 11.15], [8.575, 2.253, 9.246], [9.522, 5.233, 7.437], [3.458, 7.666, 15.999], [1.886, 2.708, 10.372], [10.381, 8.952, 8.773], [7.81, 1.194, 6.524], [5.103, 0.162, 6.56], [3.623, 8.076, 7.107], [10.178, 2.063, 9.043], [8.101, 1.757, 10.705], [5.194, 0.178, 8.168], [0.514, 9.245, 5.504], [6.644, 5.122, 7.111], [0.252, 3.848, 5.612], [9.777, 5.136, 5.85], [2.941, 0.166, 11.783], [1.942, 3.897, 12.76], [8.309, 4.967, 5.128], [0.281, 10.138, 20.182], [5.493, 8.408, 22.061], [5.494, 5.688, 21.877], [1.996, 6.943, 23.458], [1.995, 5.689, 21.877], [2.129, 9.736, 18.072], [7.368, 3.296, 18.425], [5.491, 1.688, 23.45], [9.012, 2.126, 19.017], [3.741, 0.394, 23.815], [4.817, 9.991, 17.983], [7.242, 9.525, 22.347], [0.243, 4.28, 22.364], [1.99, 3.163, 22.068], [3.689, 8.217, 18.005], [7.239, 2.835, 23.884], [8.99, 1.688, 23.453], [8.992, 3.166, 22.071], [8.988, 9.58, 18.104], [3.733, 3.127, 18.572], [4.098, 1.989, 16.913], [7.242, 8.089, 23.88], [1.986, 0.439, 21.863], [8.996, 5.694, 21.883], [8.989, 0.441, 21.864], [1.994, 8.41, 22.06], [0.263, 4.499, 20.063], [0.24, 2.834, 23.886], [5.491, 0.437, 21.863], [6.799, 9.648, 16.457], [3.742, 4.278, 22.357], [2.16, 0.371, 19.777], [1.882, 1.901, 18.54], [5.55, 5.858, 19.642], [3.744, 8.091, 23.879], [9.139, 5.974, 19.699], [5.909, 0.899, 16.629], [1.946, 5.894, 19.705], [0.302, 1.814, 16.361], [3.725, 4.488, 20.236], [5.493, 6.941, 23.459], [7.568, 7.113, 15.94], [9.244, 7.047, 17.841], [5.075, 5.09, 14.95], [7.239, 0.393, 23.819], [3.746, 5.646, 23.832], [5.514, 7.238, 17.726], [0.278, 7.046, 19.99], [2.283, 4.49, 18.03], [3.743, 9.526, 22.343], [7.294, 6.987, 19.558], [5.504, 4.29, 18.295], [7.244, 5.646, 23.837], [8.226, 4.606, 14.819], [8.994, 8.412, 22.069], [3.688, 9.568, 20.25], [8.945, 0.266, 19.668], [5.493, 3.162, 22.065], [0.251, 5.647, 23.84], [1.989, 1.688, 23.451], [3.902, 1.654, 19.962], [5.355, 0.232, 19.786], [9.212, 5.85, 16.085], [6.355, 1.548, 18.663], [0.244, 9.528, 22.345], [0.238, 0.393, 23.82], [8.996, 6.944, 23.465], [7.449, 8.163, 17.671], [7.242, 4.28, 22.362], [7.189, 9.855, 20.196], [3.74, 2.835, 23.88], [0.247, 8.091, 23.879], [0.328, 7.04, 15.645], [8.108, 2.096, 13.384], [2.124, 0.747, 16.42], [5.475, 7.076, 15.234], [3.805, 6.958, 19.649], [0.28, 3.288, 18.04], [6.314, 3.651, 13.964], [0.921, 9.66, 15.705], [0.224, 4.423, 16.044], [1.993, 8.522, 14.28], [4.346, 0.706, 12.448], [1.914, 7.036, 17.938], [0.344, 8.516, 17.408], [9.256, 2.69, 15.175], [2.444, 6.263, 13.82], [2.093, 5.706, 16.023], [7.357, 2.428, 16.457], [5.715, 6.978, 11.756], [8.82, 4.633, 17.89], [7.302, 4.443, 20.188]]}, "structure_after_r2SCAN": {"cell_angstrom": [10.5, 10.5, 29.0], "elements": "Si O O Si O O O O O O O O O O Si O O O O Si O Si O Si O O O Si O O Si O Si Si O O O O O Si O O Si Si Si Si Si O O O O O O Si Si O O O Si Si Si Si O O O O O O Si Si O O O O O Hf O O Hf Hf O O O Hf Hf O Hf O Hf O O Hf O O O O O O O O O O Hf Hf O Hf O Hf Hf Hf O O Hf O O O O O O O O Hf O O O O O O Hf O O Hf O Hf Hf O Hf O Hf Hf Hf O O O O O Lu Dy O Dy Dy O O Dy O O Lu Dy O Dy O O O O", "tags": "01100000110010110111111101010010011001101110101111100110110000110000011012222112121222122211122222122121112111112111221112112121122211112221212211111111111111111111", "positions_angstrom": [[5.218, 5.362, 7.879], [1.106, 6.08, 11.551], [8.356, 3.873, 9.252], [4.324, 3.213, 5.99], [1.137, 1.319, 5.806], [6.629, 0.207, 6.009], [0.399, 10.289, 7.96], [4.559, 6.758, 7.32], [0.485, 4.503, 9.334], [1.949, 1.217, 12.409], [2.836, 3.386, 5.348], [2.194, 7.564, 6.536], [0.856, 8.102, 9.77], [7.838, 1.337, 8.126], [1.0, 3.008, 9.06], [9.393, 6.303, 9.99], [4.456, 1.588, 6.119], [9.134, 9.371, 9.723], [5.437, 8.993, 13.235], [8.968, 1.599, 12.043], [5.47, 5.436, 9.475], [4.282, 9.922, 9.304], [3.215, 0.356, 10.083], [4.871, 0.028, 13.678], [0.028, 6.51, 5.388], [9.502, 0.067, 12.102], [10.154, 7.907, 7.541], [0.118, 7.066, 10.796], [5.563, 3.87, 5.114], [4.366, 4.037, 7.413], [1.416, 2.634, 11.9], [4.326, 9.26, 6.168], [7.028, 4.199, 5.816], [9.489, 5.019, 9.01], [9.877, 8.004, 11.904], [3.38, 8.829, 8.532], [7.637, 2.713, 6.024], [5.216, 9.186, 10.413], [5.993, 4.348, 11.985], [1.472, 2.885, 6.085], [3.626, 5.395, 11.258], [7.449, 8.952, 11.683], [5.909, 8.518, 11.699], [0.607, 7.782, 6.218], [2.401, 5.44, 12.291], [0.201, 0.11, 6.339], [8.975, 9.239, 11.351], [5.865, 1.087, 14.376], [10.296, 2.598, 12.172], [3.631, 10.237, 14.657], [2.574, 9.212, 12.137], [1.792, 2.91, 7.676], [9.182, 0.542, 6.028], [5.251, 5.447, 11.106], [8.583, 2.257, 9.223], [9.522, 5.233, 7.437], [3.719, 7.669, 15.767], [1.881, 2.7, 10.359], [10.381, 8.952, 8.773], [7.81, 1.194, 6.524], [5.103, 0.162, 6.56], [3.623, 8.076, 7.107], [10.184, 2.063, 9.024], [8.14, 1.736, 10.676], [5.194, 0.178, 8.168], [0.514, 9.245, 5.504], [6.644, 5.122, 7.111], [0.252, 3.848, 5.612], [9.777, 5.136, 5.85], [2.988, 0.174, 11.689], [1.985, 3.902, 12.724], [8.309, 4.967, 5.128], [0.582, 10.018, 19.847], [5.806, 8.268, 21.745], [5.807, 5.55, 21.561], [2.309, 6.804, 23.142], [2.308, 5.55, 21.561], [2.457, 9.656, 17.793], [7.682, 3.204, 18.112], [5.804, 1.548, 23.134], [9.332, 2.042, 18.706], [4.054, 0.256, 23.499], [5.179, 9.872, 17.693], [7.555, 9.386, 22.031], [0.556, 4.141, 22.048], [2.303, 3.024, 21.752], [3.983, 8.139, 17.783], [7.552, 2.696, 23.568], [9.303, 1.549, 23.136], [9.306, 3.027, 21.755], [9.264, 9.525, 17.792], [4.022, 3.024, 18.282], [4.406, 1.862, 16.669], [7.555, 7.95, 23.564], [2.299, 0.3, 21.547], [9.31, 5.555, 21.567], [9.302, 0.302, 21.548], [2.308, 8.271, 21.744], [0.568, 4.385, 19.77], [0.554, 2.695, 23.57], [5.804, 0.298, 21.546], [7.097, 9.566, 16.123], [4.056, 4.138, 22.041], [2.469, 0.278, 19.475], [2.149, 1.82, 18.273], [5.854, 5.739, 19.343], [4.057, 7.952, 23.563], [9.425, 5.864, 19.405], [6.235, 0.807, 16.366], [2.247, 5.77, 19.413], [0.592, 1.831, 16.039], [4.026, 4.352, 19.938], [5.807, 6.802, 23.143], [7.817, 7.048, 15.68], [9.509, 6.983, 17.568], [5.162, 5.038, 14.911], [7.552, 0.254, 23.503], [4.059, 5.507, 23.516], [5.792, 7.159, 17.442], [0.571, 6.924, 19.694], [2.583, 4.392, 17.731], [4.057, 9.387, 22.027], [7.578, 6.871, 19.276], [5.805, 4.172, 18.007], [7.557, 5.507, 23.521], [8.444, 4.596, 14.58], [9.307, 8.273, 21.753], [4.004, 9.445, 19.926], [9.249, 0.183, 19.361], [5.806, 3.023, 21.749], [0.564, 5.508, 23.524], [2.302, 1.548, 23.135], [4.214, 1.532, 19.648], [5.677, 0.125, 19.48], [9.502, 5.84, 15.802], [6.713, 1.437, 18.39], [0.558, 9.389, 22.029], [0.551, 0.254, 23.504], [9.309, 6.806, 23.149], [7.722, 8.105, 17.388], [7.556, 4.141, 22.046], [7.507, 9.729, 19.886], [4.054, 2.696, 23.564], [0.561, 7.952, 23.563], [0.627, 7.021, 15.391], [8.13, 2.029, 13.312], [2.35, 0.706, 16.168], [5.698, 7.029, 15.022], [4.113, 6.826, 19.387], [0.568, 3.235, 17.729], [6.47, 3.598, 13.955], [1.109, 9.63, 15.526], [0.504, 4.421, 15.762], [2.181, 8.471, 14.125], [4.436, 0.683, 12.277], [2.221, 6.944, 17.686], [0.628, 8.44, 17.194], [9.565, 2.73, 14.839], [2.704, 6.267, 13.626], [2.42, 5.65, 15.78], [7.627, 2.396, 16.148], [5.724, 6.921, 11.721], [9.12, 4.56, 17.598], [7.614, 4.322, 19.886]]}, "notes_on_the_results": {"known_limit": "Where our DFT code holds a lanthanide's 4f shell in the core, it uses pslibrary's PAW files with an added f projector. That projector was set by agreement with VASP, so a repeat in VASP isn't wholly independent. "}, "run_times": ["melt and quench of 2 cells with the learned potential PET-MAD, 64 runs (164 atoms): 1,991 to 6,834 s each on 4 vCPUs (AMD EPYC, Intel Xeon).", "r²SCAN relaxation in our DFT code, 128 runs (164 atoms): 151 to 884 s each on 16 vCPUs (AMD EPYC, Intel Xeon).", "HSE06 single point in our DFT code, 4 runs (164 atoms): 485 to 964 s each on 16 vCPUs (AMD EPYC, Intel Xeon)."]}